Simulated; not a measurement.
{"formula": "CaMgO2", "space_group": "Pnma", "property": "band gap under pressure", "method": {"name": "r²SCAN, from cells of slightly less and more volume with the shape and atoms relaxed, at 0 K", "program": "dft", "known_error": "In our tests of r²SCAN on nine mostly stiff crystals without moments, the gap's dE/d ln V was on average 1.0 eV from the measured one and its dE/dP 7 meV per GPa, though a soft crystal's error per GPa can be many times that."}, "notes": ["The remaining notes are on the crystal's structure and ground state.", "The gap in r²SCAN is typically 20 to 30% too narrow, by our tests."], "values": {"gap_slope_with_pressure_meV_per_GPa": 42.1, "gap_slope_with_log_volume_eV": -5.34, "least_direct_gap_slope_with_log_volume_eV": -5.34, "hydrostatic_bulk_modulus_GPa": 127}, "structure": {"cell": {"a": 5.503, "b": 3.222, "c": 10.611}, "sites": [["Ca", "4c", 0.095, 0.25, 0.1413], ["Mg", "4c", 0.4057, 0.25, 0.8918], ["O", "4c", 0.1436, 0.25, 0.7526], ["O", "4c", 0.223, 0.25, 0.4856]], "relaxed_in": "r²SCAN", "starting_structure": "a calculated one from the Open Quantum Materials Database"}, "ground_state": {"method": "r²SCAN", "program": "dft", "energy_above_hull_meV_per_atom": 102, "band_gap_eV": 4.07, "magnetic_order": "none"}, "notes_on_the_results": {"notes": ["With 2% less and more volume (steps of 0.02 in ln V), and the shape and atoms relaxed, the pressure changes by +2.65 and −2.42 GPa, which is a bulk modulus of 127 GPa. Each 1% of volume changes a by 0.32%, b by 0.38% and c by 0.30%.", "The r²SCAN gap changes by +107 meV when squeezed and by −107 meV when stretched, so dE/d ln V is −5.34 eV and dE/dP is 42.1 meV per GPa.", "The gap stays direct, so the least direct gap has nearly the same slope."]}, "run_times": {"this_property": ["r²SCAN relaxation in a fixed cell, 6 runs (16 atoms, 216 k-points): from 8 s (2 steps) to 15 s (4 steps) on 16 vCPUs (AMD EPYC), summing to 68 s.", "r²SCAN single point with band energies, 3 runs (16 atoms, 60 k-points, bands at 30 k-points): 14 s each on 4 vCPUs (AMD EPYC), summing to 42 s.", "Together these used 21 vCPU-minutes."]}}